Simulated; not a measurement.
{"formula": "PbSbO2Br", "space_group": "Cmcm", "property": "Mössbauer parameters", "of": {"nucleus": "121Sb"}, "method": {"name": "r²SCAN", "program": "dft", "known_error": "In our tests its isomer shifts missed 16 measured ones by 0.5 mm/s on average, and its quadrupole couplings missed 83 measured ones of various elements, three of them Sb's, by 10% in the median."}, "notes": ["The parameters are for atoms at rest. Velocities are for the γ ray of 37.13 keV. The coupling is eQVzz, for the ground level's tabulated quadrupole moment Q of −543 mb (Stone, IAEA, INDC(NDS)-0833, 2021).", "The isomer shift is against InSb, from the density at the nucleus by a straight line that is fitted to the measured shifts of 16 sites. In our tests that line put InSb itself at +0.47 mm/s, and not at zero. How well it ranks similar crystals hasn't been tested.", "Spin–orbit coupling is left out, which can move the gradients at and beside Pb and Sb. In our tests it moved some heavy elements' by next to nothing, and Bi's in Bi₂Se₃ by over half.", "The remaining notes are on the crystal's structure and ground state.", "The gap in r²SCAN is typically 20 to 30% too narrow, by our tests.", "With spin–orbit coupling a gap in r²SCAN is usually too narrow, so it needn't be nearer the real one than the gap without."], "structure": {"cell": {"a": 5.694, "b": 12.879, "c": 5.503}, "sites": [["Pb", "4c", 0, 0.1112, 0.25], ["Sb", "4c", 0, 0.4249, 0.25], ["O", "8e", 0.2757, 0, 0], ["Br", "4c", 0, 0.7561, 0.25]], "relaxed_in": "r²SCAN", "starting_structure": "a calculated one from the Materials Project"}, "values": {"sites": {"Sb": {"isomer_shift_mm_per_s": -4.43, "quadrupole_coupling_mm_per_s": 11.99, "Vzz_1e21_V_per_m2": -27.3, "asymmetry": 0.21, "Vzz_axis": "along b"}}}, "ground_state": {"method": "r²SCAN", "program": "dft", "energy_above_hull_meV_per_atom": 0, "magnetic_order": "none"}, "notes_on_the_results": {"notes": ["By Löwdin's projections, Sb's valence shell holds 1.71 s and 1.93 p electrons, of which the p orbital along the axis of Vzz holds 0.85 electrons, and the two across it 0.54 each on average. These counts move charge from anions to cations, so they compare only between sites with like neighbours, and to about 0.03 electron. In our tests such counts followed large changes of a gradient, but not always those of about 10%. In a few test crystals an s electron was worth about −19 mm/s of shift, and a p electron +1."]}, "run_times": {"this_property": ["r²SCAN single point with electric field gradients (10 atoms, 200 k-points): 18 s on 4 vCPUs (Intel Xeon).", "r²SCAN single point (10 atoms, 200 k-points): 8 s on 4 vCPUs (AMD EPYC).", "Together these used 1.7 vCPU-minutes."]}}